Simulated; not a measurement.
{"formula": "CaPTe3", "space_group": "P2_1/c", "property": "electric field gradients and quadrupole couplings", "method": {"name": "r²SCAN+rVV10", "program": "dft", "known_error": "In our tests on 74 crystals, 83 quadrupole couplings of various elements lay typically 10% from the measured ones, and within 25% four times in five, though small ones can be far off."}, "notes": ["The gradients are for atoms at rest. Vzz is the tensor's principal value of largest size. A coupling is the size of eQVzz/h, for the isotope's tabulated quadrupole moment Q (Stone, IAEA, INDC(NDS)-0833, 2021). A site's number counts its element's sites in the structure's order.", "Spin–orbit coupling is left out, which can move the gradients at and beside Te. In our tests it moved some heavy elements' by next to nothing, and Bi's in Bi₂Se₃ by over half.", "The remaining notes are on the crystal's structure and ground state.", "The gap in r²SCAN+rVV10 is typically 20 to 30% too narrow, by our tests."], "caution": "Some of these results are doubtful; see the notes after them.", "values": {"sites": {"Ca": {"Vzz_1e21_V_per_m2": -1.1, "asymmetry": 0.92, "Vzz_axis": "at 35° to its shortest bond (to Te)", "isotope": "43Ca", "quadrupole_coupling_size_MHz": 1.08, "highest_NQR_line_MHz": 0.211}, "P": {"Vzz_1e21_V_per_m2": 1.44, "asymmetry": 0.17}, "Te1": {"Vzz_1e21_V_per_m2": 76.2, "asymmetry": 0.0}, "Te2": {"Vzz_1e21_V_per_m2": 77.0, "asymmetry": 0.13}, "Te3": {"Vzz_1e21_V_per_m2": 78.5, "asymmetry": 0.04}}}, "structure": {"cell": {"a": 7.448, "b": 7.939, "c": 12.485, "beta": 123.72}, "sites": [["Ca", "4e", 0.2136, 0.1081, 0.2524], ["P", "4e", 0.1188, 0.6019, 0.0589], ["Te", "4e", 0.1133, 0.1837, 0.9405], ["Te", "4e", 0.2702, 0.7148, 0.9415], ["Te", "4e", 0.3942, 0.0213, 0.7688]], "relaxed_in": "r²SCAN+rVV10", "starting_structure": "a guess, made by putting other elements into another crystal's structure, and relaxing or resizing it with learned potentials"}, "ground_state": {"method": "r²SCAN+rVV10", "program": "dft", "energy_above_hull_meV_per_atom": 67, "magnetic_order": "none"}, "notes_on_the_results": {"notes": ["Where the asymmetry is near 1, Vzz's sign and axis say little."]}, "run_times": {"this_property": ["r²SCAN+rVV10 single point with electric field gradients (20 atoms, 72 k-points): 19 s on 16 vCPUs (AMD EPYC)."]}}